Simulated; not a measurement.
{"formula": "CaMg2ZnF8", "space_group": "Cmmm", "property": "lattice thermal conductivity", "of": {"temperature_K": 300}, "method": {"name": "the phonons' Boltzmann equation with three-phonon, four-phonon and isotope scattering, and wave-like tunnelling between branches, on forces from r²SCAN", "program": "The DFT code, phono3py 4.13 and FourPhonon 1.3, with our own scripts for the force constants", "known_error": "In our test of r²SCAN near 300 K on 44 crystals that are bonded in three dimensions, it lay typically 13% above single crystals' measured values and 50% above polycrystals', and one in ten was off by a factor of 2."}, "notes": ["Ca and Mg are ordered here on sites with like surroundings, over which a real sample may mix them at random. The conductivity is the ordered model's. Scattering by disorder is left out, so the disordered alloy's may be several times lower, above all where it mixes unlike masses.", "The conductivity is a mean over directions, for the perfect lattice as it is at 0 K, whether or not that survives to this temperature.", "The force constants were fitted to the forces in 118 randomly displaced supercells, with Born charges found by perturbation theory with r²SCAN.", "The strongest bonds set the cubic forces' share, which says little of a loosely held atom.", "The carriers' medians are weighted by the heat that each mode carries, and that of the free path needn't be the product of the other two. These medians follow whichever modes still carry the heat, so more scattering can raise them.", "Branches are counted from the lowest at each wavevector.", "The phonons' mesh has 686 wavevectors, and a listed mode's share of the heat is that of all its equivalent wavevectors together. The modes nearest Γ also stand for the longer waves that the mesh misses, so their shares, and those of the lowest frequencies, depend on the mesh.", "Tunnelling between branches is in the conductivity, and is left out of the shares of the heat and of the medians.", "An element's sites are numbered in the order in which the structure lists them.", "Wavevectors q are in the reciprocal axes of the conventional cell.", "The remaining notes are on the crystal's structure and ground state.", "The gap of a halide in r²SCAN is typically 25 to 35% too narrow, by our tests."], "values": {"conductivity_W_per_m_K": 6.3, "conductivity_by_axis_W_per_m_K": {"a": 6.5, "b": 4.8, "c": 7.7}, "isotopically_pure_conductivity_W_per_m_K": 6.4, "conductivity_in_100_nm_grains_W_per_m_K": 5.2, "conductivity_by_axis_within_one_100_nm_grain_W_per_m_K": {"a": 5.3, "b": 4.0, "c": 6.2}, "frequency_below_which_heat_is_carried_in_100_nm_grains_cm-1": {"50%": 102, "90%": 268}, "percent_of_heat_by_the_lowest_three_branches_in_100_nm_grains": 47, "lattice_thermal_diffusivity_mm2_per_s": 2.2, "isochoric_heat_capacity_MJ_per_m3_K": 2.86, "heat_carriers": {"median_free_path_nm": 12, "median_speed_km_per_s": 3.1, "median_lifetime_ps": 3.5, "percent_of_heat_capacity_that_carries_half_the_heat": 2.2}, "frequency_below_which_heat_is_carried_cm-1": {"50%": 86, "90%": 242}, "percent_of_heat_by_frequency_cm-1": {"0 to 50": 20, "50 to 100": 38, "100 to 150": 17, "150 to 200": 10, "200 to 250": 6, "250 to 300": 3, "300 to 350": 2, "over 350": 4}, "percent_of_heat_by_branch": {"1": 25, "2": 20, "3": 11, "4": 8, "5": 4, "6": 4, "7 to 36": 29}, "modes_that_carry_the_most_heat": [{"branch": 3, "at": "q = (0, 0, 1/7)", "equivalent_wavevectors": 2, "frequency_cm-1": 53, "speed_km_per_s": 7.0, "lifetime_ps": 17, "percent_of_heat": 2.4}, {"branch": 4, "at": "q = (1/7, 1/7, 1/7)", "equivalent_wavevectors": 8, "frequency_cm-1": 79, "speed_km_per_s": 6.4, "lifetime_ps": 5.8, "percent_of_heat": 2.0}, {"branch": 1, "at": "q = (0, 1/7, 1/7)", "equivalent_wavevectors": 4, "frequency_cm-1": 33, "speed_km_per_s": 3.6, "lifetime_ps": 28, "percent_of_heat": 1.7}, {"branch": 1, "at": "q = (1/7, 1/7, 1/7)", "equivalent_wavevectors": 8, "frequency_cm-1": 41, "speed_km_per_s": 3.3, "lifetime_ps": 19, "percent_of_heat": 1.7}, {"branch": 2, "at": "q = (0, 0, 1/7)", "equivalent_wavevectors": 2, "frequency_cm-1": 29, "speed_km_per_s": 3.9, "lifetime_ps": 39, "percent_of_heat": 1.6}, {"branch": 1, "at": "q = (1/7, 1/7, 0)", "equivalent_wavevectors": 4, "frequency_cm-1": 33, "speed_km_per_s": 3.5, "lifetime_ps": 27, "percent_of_heat": 1.5}, {"branch": 2, "at": "q = (1/7, 0, 0)", "equivalent_wavevectors": 2, "frequency_cm-1": 28, "speed_km_per_s": 3.9, "lifetime_ps": 38, "percent_of_heat": 1.5}, {"branch": 2, "at": "q = (1/7, 0, 1/7)", "equivalent_wavevectors": 4, "frequency_cm-1": 39, "speed_km_per_s": 3.6, "lifetime_ps": 21, "percent_of_heat": 1.3}], "heat_capacity_weighted_anharmonic_linewidth_percent_of_frequency": 3.0, "cubic_forces_at_classical_thermal_displacements_percent_of_harmonic": 21, "four_phonon_percent_of_heat_carrying_phonons_scattering": 14, "tunnelling_percent_of_conductivity": 10}, "structure": {"cell": {"a": 6.734, "b": 6.839, "c": 6.356}, "sites": [["Ca", "2a", 0, 0, 0], ["Mg", "4l", 0, 0.5, 0.2587], ["Zn", "2d", 0, 0, 0.5], ["F", "4i", 0, 0.3228, 0], ["F", "4j", 0, 0.3052, 0.5], ["F", "8o", 0.2081, 0, 0.2709]], "relaxed_in": "r²SCAN", "starting_structure": "a calculated one from the Alexandria database"}, "ground_state": {"method": "r²SCAN", "program": "dft", "energy_above_hull_meV_per_atom": 46, "magnetic_order": "none"}, "notes_on_the_results": {"notes": ["The conductivity would be 17% higher without four-phonon scattering, and unchanged in the relaxation-time approximation.", "Our own correction for the longest sound waves, which phono3py's mesh samples poorly, gives 9% of the conductivity.", "The grains' walls are taken to scatter every phonon. The conductivity in grains includes 0.65 W/(m K) of tunnelling, which was calculated again with the walls' scattering added to the modes' widths. The values by axis within one grain include tunnelling.", "Tunnelling isn't calculated again for the mean values without four-phonon scattering and with one isotope of each element, but is held at 0.65 W/(m K).", "By the fitted force constants, the lowest optical mode at Γ is 56 cm⁻¹, with 100% of its kinetic energy on F (53% on F3 and 29% on F1); and the lowest mode of the waves that double the cell, at the zone-boundary point q = (1, 0, 0), is 66 cm⁻¹, moving the atoms mostly along a, with 46% of its kinetic energy on Ca and 46% on F (24% on F3 and 14% on F2). A mode can be low because its atoms are heavy, so these shares needn't show which atom is held most loosely.", "A separate calculation of its harmonic spectrum, by frozen waves, found no imaginary mode at its own wavevectors."]}, "run_times": {"this_property": ["Drawing of randomly displaced supercells: 2 s on 4 vCPUs (AMD EPYC).", "r²SCAN single point, 26 runs: from 6 s (48 atoms, 12 k-points) to 12 s (60 atoms, 2×2×2 k-mesh) on 16 vCPUs (AMD EPYC), summing to 4.0 min.", "r²SCAN single point, 96 runs: from 8 s (36 atoms, 6 k-points) to 22 s (48 atoms, 2×2×2 k-mesh) on 4 vCPUs (AMD EPYC), summing to 24 min.", "r²SCAN DFPT permittivity and Born charges with their ground state (12 atoms, 72 k-points, further k-points of its own for the field's response): 10 s on 16 vCPUs (AMD EPYC).", "phono3py and FourPhonon, phonon Boltzmann transport with three-phonon scattering and randomly sampled four-phonon processes, after a fit of force constants to given forces (12 atoms, 686 three-phonon q-points): 4.2 min on 16 vCPUs (AMD EPYC).", "Together these used 3.8 vCPU-hours."]}}